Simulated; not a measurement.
{"formula": "FeOF", "space_group": "P2_1/c", "property": "Bader charges", "method": {"name": "r²SCAN+U (U = 2.5 eV on Fe), with Bader's analysis of the density", "program": "our DFT code", "known_error": "In our tests on over 100 crystals, our DFT code's and VASP's mean charges of an element differed by 0.01 e in the median, and by about 0.3 e at most, in perchlorates, where our DFT code's match a calculation with all the electrons."}, "notes": ["A Bader charge is not an oxidation state: in a salt it's usually smaller, and in an alloy it also counts how the atoms share the space.", "Our own script averages the atoms' charges, and gives any maximum of the density on a bond between two like atoms of a non-metal or metalloid to those atoms.", "The remaining notes are on the crystal's structure and ground state.", "In our tests on oxides, the gap in r²SCAN with a U missed measured ones by 0.5 eV on average, and was about as often too wide as too narrow.", "r²SCAN+U can choose the wrong magnetic order, or give one to a crystal that really has none."], "caution": "The crystal's structure or ground state is in some doubt; see the notes after the results.", "structure": {"cell": {"a": 5.578, "b": 4.687, "c": 5.603, "beta": 114.2}, "sites": [["Fe", "4e", 0.2191, 0.0238, 0.2473], ["O", "4e", 0.0999, 0.1964, 0.908], ["F", "4e", 0.4055, 0.693, 0.1038]], "relaxed_in": "r²SCAN+U (U = 2.5 eV on Fe)", "starting_structure": "a calculated one from the Materials Project"}, "values": {"mean_charges_e": {"Fe": 1.98, "O": -1.19, "F": -0.79}, "mean_basin_volumes_Å3": {"Fe": 7.8, "O": 13.1, "F": 12.6}}, "ground_state": {"method": "r²SCAN+U", "program": "our DFT code", "energy_above_hull_meV_per_atom": 10, "magnetic_order": "antiferromagnetic"}, "notes_on_the_results": {"notes": ["The remaining notes are on the crystal's structure and ground state.", "Another structure of this formula, one from the Materials Project in space group P4_2/m, lies 8 meV per atom below the crystal."]}, "run_times": {"this_property": ["Our DFT code, r²SCAN+U single point with Bader charges (12 atoms, 294 k-points, spin-polarised): 32 s on 16 vCPUs (AMD EPYC)."]}}